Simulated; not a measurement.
{"formula": "RbPbMn2Cl8", "space_group": "P-3", "property": "magnetic ground state among collinear orders", "method": {"name": "r²SCAN+U+rVV10 (U = 1.7 eV on Mn)", "program": "dft", "known_error": "On oxides and halides with a U in our tests, it told rightly whether a magnet has a net moment or is an antiferromagnet in 158 of 184, missed measured ordered moments by 0.3 μB on average, and gave an order to 10 of 11 that really have none. Its competing phases and elements may have used any of our builds. Put on one zero, their energies agreed within 0.13 meV per atom in nine of ten, but about one magnetic run in fifty ended in another state."}, "notes": ["The moments are spins alone, and a site's is that within a sphere whose radius is about 0.4 of its atom's shortest bond.", "A label such as Cl2 counts that element's sites, in the structure's order.", "The values with spin–orbit coupling rest on a further run, with no atom moved and the spins started along c. All the others leave it out.", "In our tests on five chlorides and bromides, the gap in r²SCAN with a U was up to 1.5 eV too narrow."], "caution": "Some of these results are doubtful; see the notes after them.", "values": {"magnetic_order": "ferromagnetic", "kind_of_order_is_decided_in_this_method": true, "net_moment_μB_per_formula_unit": 9.0, "magnetisation_T": 0.31, "site_moments_μB": {"Pb": -0.12, "Mn": 4.18, "Cl2": -0.05}, "with_spin_orbit": {"sizes_of_spin_moments_μB": {"Mn": 4.18}, "net_spin_moment_μB_per_formula_unit": 9.0}, "without_it_on_the_same_k_points": {"sizes_of_spin_moments_μB": {"Mn": 4.18}, "net_spin_moment_μB_per_formula_unit": 9.0}, "list_of_orders": [{"order": "parallel spins", "energy_meV_per_magnetic_atom": 0}, {"order": "spins opposed in all of the Mn–Mn pairs at 5.87 Å and none at 6.11 Å", "energy_meV_per_magnetic_atom": 6.0}, {"order": "spins opposed in 2/3 of the Mn–Mn pairs at 5.87 Å and 2/3 at 6.11 Å", "energy_meV_per_magnetic_atom": 48}, {"order": "spins opposed in 1/3 of the Mn–Mn pairs at 5.87 Å and 2/3 at 6.11 Å", "energy_meV_per_magnetic_atom": 49}]}, "structure": {"cell": {"a": 6.458, "c": 9.37}, "sites": [["Rb", "1a", 0, 0, 0], ["Pb", "1b", 0, 0, 0.5], ["Mn", "2d", "1/3", "2/3", 0.2419], ["Cl", "2d", "1/3", "2/3", -0.0012], ["Cl", "6g", -0.0186, 0.3235, 0.3194]], "relaxed_in": "r²SCAN+U+rVV10 (U = 1.7 eV on Mn)", "starting_structure": "a calculated one from the Alexandria database"}, "ground_state": {"method": "r²SCAN+U+rVV10", "program": "dft", "energy_above_hull_meV_per_atom": 123}, "notes_on_the_results": {"notes": ["By their coarse meshes of k-points, the list's energies can be several meV off.", "This is the lowest state found from eight collinear starts. The list's distances and energies, per Mn, are from rougher runs with fewer k-points, on the structure relaxed from parallel spins. With the two compared states relaxed and with the full k-points, the best other state lies 5.8 meV per Mn higher. The list leaves out further states, from +76 up.", "The electrons with a U may settle in several states, and this is the lowest that a search found in this cell."]}}